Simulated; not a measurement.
{"formula": "YGe2", "space_group": "Cmmm", "property": "Bader charges", "method": {"name": "r²SCAN, with Bader's analysis of the density", "program": "our DFT code", "known_error": "In our tests on over 100 crystals, our DFT code's and VASP's mean charges of an element differed by 0.01 e in the median, and by about 0.3 e at most, in perchlorates, where our DFT code's match a calculation with all the electrons."}, "notes": ["Sites are numbered by element in the order of the structure's list, and are given only where an element's atoms differ by 0.05 e or more.", "A Bader charge is not an oxidation state: in a salt it's usually smaller, and in an alloy it also counts how the atoms share the space.", "Our own script averages the atoms' charges, and gives any maximum of the density on a bond between two like atoms of a non-metal or metalloid to those atoms.", "Electrons between the atoms, as in an electride, count as an atom's unless the density has a maximum there."], "caution": "The crystal's structure or ground state is in some doubt; see the notes after the results.", "values": {"mean_charges_e": {"Y": 1.64, "Ge": -0.82}, "charges_of_unlike_sites_e": {"Ge1": -0.7, "Ge2": -0.74, "Ge3": -0.91, "Ge4": -0.82, "Ge5": -0.83}, "mean_basin_volumes_Å3": {"Y": 16.1, "Ge": 24.0}}, "structure": {"cell": {"a": 4.051, "b": 31.938, "c": 3.961}, "sites": [["Y", "4i", 0, 0.4299, 0], ["Y", "4j", 0, 0.3126, 0.5], ["Ge", "2a", 0, 0, 0], ["Ge", "2c", 0.5, 0, 0.5], ["Ge", "4i", 0, 0.1478, 0], ["Ge", "4i", 0, 0.2271, 0], ["Ge", "4j", 0, 0.0995, 0.5]], "relaxed_in": "r²SCAN", "starting_structure": "a calculated one from the Materials Cloud three-dimensional crystals database, as copied in the data set Massive Atomic Diversity"}, "ground_state": {"method": "r²SCAN", "program": "our DFT code", "energy_above_hull_meV_per_atom": 75, "magnetic_order": "none"}, "notes_on_the_results": {"notes": ["The remaining notes are on the crystal's structure and ground state.", "Another structure of this formula, one built by analogy with a form of TmGe₂, in space group Cmcm, lies 42 meV per atom below the crystal."]}, "run_times": {"this_property": ["Our DFT code, r²SCAN single point with Bader charges (12 atoms, 336 k-points): 46 s on 4 vCPUs (Intel Xeon)."]}}